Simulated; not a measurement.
{"formula": "Na2Sr5Cl12", "space_group": "C2/m", "property": "Bader charges", "method": {"name": "r²SCAN+rVV10, with Bader's analysis of the density", "program": "our DFT code", "known_error": "In our tests on over 100 crystals, our DFT code's and VASP's mean charges of an element differed by 0.01 e in the median, and by about 0.3 e at most, in perchlorates, where our DFT code's match a calculation with all the electrons."}, "notes": ["A Bader charge is not an oxidation state: in a salt it's usually smaller, and in an alloy it also counts how the atoms share the space.", "Our own script averages the atoms' charges, and gives any maximum of the density on a bond between two like atoms of a non-metal or metalloid to those atoms.", "The remaining notes are on the crystal's structure and ground state.", "The gap of a halide in r²SCAN+rVV10 is typically 25 to 35% too narrow, by our tests."], "structure": {"cell": {"a": 16.076, "b": 7.398, "c": 9.399, "beta": 106.99}, "sites": [["Na", "4g", 0, 0.238, 0], ["Sr", "2c", 0, 0, 0.5], ["Sr", "4i", 0.3086, 0, 0.6525], ["Sr", "4i", 0.3177, 0, 0.1561], ["Cl", "4i", 0.0219, 0, 0.8018], ["Cl", "4i", 0.497, 0, 0.7827], ["Cl", "8j", 0.1531, 0.2516, 0.5677], ["Cl", "8j", 0.1755, 0.2606, 0.0981]], "relaxed_in": "r²SCAN+rVV10", "starting_structure": "a calculated one from the Alexandria database"}, "values": {"mean_charges_e": {"Na": 0.87, "Sr": 1.65, "Cl": -0.83}, "mean_basin_volumes_Å3": {"Na": 8.6, "Sr": 19.1, "Cl": 34.4}}, "ground_state": {"method": "r²SCAN+rVV10", "program": "our DFT code", "energy_above_hull_meV_per_atom": 58, "magnetic_order": "none"}, "run_times": {"this_property": ["Our DFT code, r²SCAN+rVV10 single point with Bader charges (19 atoms, 75 k-points): 22 s on 16 vCPUs (Intel Xeon)."]}}